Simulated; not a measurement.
{"formula": "LaVI5O16", "space_group": "P2_1/c", "property": "relaxed structure and ground state", "method": {"name": "SCAN", "program": "VASP 6.6.1", "in_general": "The crystal is relaxed with density functional theory in VASP, a plane-wave PAW code, using SCAN, a meta-GGA functional, with spin. DFT starts from a learned potential's guess (PET-MAD or PET-OMat) where that lies near the starting structure, and from the starting structure too where the guess goes far. A few collinear magnetic orders are tried wherever a moment survives, and the relaxation keeps the starting symmetry unless such an order lowers it. All this is at 0 K, for perfectly ordered crystals, without zero-point energy, spin–orbit coupling, a Hubbard U or long-range dispersion forces. VASP gives the energies, forces and stresses, and our own optimiser moves the atoms and the cell, with the stress corrected for the finite cutoff."}, "caution": "Some of these results are doubtful; see the notes after them.", "structure": {"cell": {"a": 7.466, "b": 18.036, "c": 12.618, "beta": 124.19}, "sites": [["La", "4e", 0.0146, 0.2342, 0.2598], ["V", "4e", 0.4969, 0.5013, 0.7685], ["I", "4e", 0.0215, 0.5044, 0.2421], ["I", "4e", 0.1249, 0.6301, 0.551], ["I", "4e", 0.3207, 0.3244, 0.1009], ["I", "4e", 0.3414, 0.663, 0.0664], ["I", "4e", 0.4653, 0.123, 0.0655], ["O", "4e", -0.0001, 0.0939, 0.2023], ["O", "4e", 0.0512, 0.1767, 0.4533], ["O", "4e", 0.1004, 0.0524, 0.879], ["O", "4e", 0.1713, 0.6586, 0.894], ["O", "4e", 0.2066, 0.6983, 0.4788], ["O", "4e", 0.2159, 0.6823, 0.6943], ["O", "4e", 0.2562, 0.1945, 0.9793], ["O", "4e", 0.272, 0.2221, 0.7093], ["O", "4e", 0.288, 0.0783, 0.6312], ["O", "4e", 0.3097, 0.5222, 0.2983], ["O", "4e", 0.316, 0.563, 0.0847], ["O", "4e", 0.312, 0.5162, 0.7977], ["O", "4e", 0.3518, 0.0878, 0.1526], ["O", "4e", 0.3452, 0.6856, 0.3094], ["O", "4e", 0.3613, 0.5704, 0.6132], ["O", "4e", 0.3962, 0.1662, 0.4118]], "relaxed_in": "SCAN", "starting_structure": "a measured one from the Crystallography Open Database", "before_relaxation": {"space_group": "P2_1/c", "cell": {"a": 7.562, "b": 18.102, "c": 12.624, "beta": 124.26}, "sites": [["La", "4e", 0.0119, 0.2338, 0.2602], ["V", "4e", 0.4961, 0.5013, 0.7682], ["I", "4e", 0.0297, 0.5051, 0.2408], ["I", "4e", 0.1288, 0.6293, 0.5518], ["I", "4e", 0.3129, 0.3264, 0.1024], ["I", "4e", 0.3457, 0.6629, 0.0658], ["I", "4e", 0.4579, 0.1247, 0.0631], ["O", "4e", 0.0091, 0.0928, 0.2105], ["O", "4e", 0.0487, 0.1763, 0.4525], ["O", "4e", 0.0943, 0.0515, 0.8741], ["O", "4e", 0.1725, 0.6612, 0.8931], ["O", "4e", 0.2021, 0.6964, 0.4763], ["O", "4e", 0.2177, 0.6822, 0.6935], ["O", "4e", 0.25, 0.1943, 0.9741], ["O", "4e", 0.267, 0.2214, 0.7094], ["O", "4e", 0.2819, 0.0786, 0.6346], ["O", "4e", 0.3116, 0.5223, 0.3], ["O", "4e", 0.318, 0.5646, 0.0859], ["O", "4e", 0.3306, 0.5186, 0.8061], ["O", "4e", 0.3479, 0.0881, 0.1507], ["O", "4e", 0.3518, 0.6863, 0.3128], ["O", "4e", 0.359, 0.57, 0.6107], ["O", "4e", 0.3959, 0.1667, 0.412]]}}, "values": {"volume_Å3_per_atom": 15.28, "density_g_per_cm3": 5.11, "formation_energy_eV_per_atom": -1.104, "band_gap_eV": 1.63, "least_direct_gap_eV": 1.64, "magnetic_order": "ferromagnetic", "net_spin_moment_μB_per_formula_unit": 1.0, "largest_atomic_spin_moment_μB": 0.71}, "measured": ["The calculation began from the structure of COD 7026263 (Sun et al., Dalton Transactions, 2010, doi:10.1039/c0dt00305k)."], "notes_on_the_results": {"notes": ["Relaxed LaVI₅O₁₆: space group P2_1/c, 92 atoms in the primitive cell, 15.28 Å³ per atom, 5.11 g/cm³", "Neighbours: La has 9 O at 2.47 to 2.68 Å. V has 6 O (1 at 1.64 and 5 at 1.95 to 2.08 Å) [VO₆ octahedron, uneven bonds, angles 76 to 103°]. I1 has 4 O (2 at 1.80, 1 at 1.88 and 1 at 2.28 Å) [IO₃ trigonal pyramid]. I2, I3 and I4 have 3 O at 1.80 to 1.84 Å [IO₃ trigonal pyramid]. I5 has 4 O (1 at 1.80, 2 at 1.84 and 1 at 2.42 Å) [IO₃ trigonal pyramid]. O1, O2, O4, O5, O6, O7, O8, O14 and O16 have 1 I at 1.80 to 1.84 Å and 1 La at 2.47 to 2.68 Å. O3 has 1 I at 1.80 Å. O9, O11, O13 and O15 have 1 I at 1.83 to 1.84 Å and 1 V at 1.95 to 2.05 Å (I–O–V 118 to 131°). O10 has 2 I at 1.88 and 2.42 Å and 1 V at 2.08 Å. O12 has 1 V at 1.64 Å and 1 I at 2.28 Å (V–O–I 151°).", "DFT ends in this structure both from the starting structure and from a learned potential's guess.", "Formation energy: −1.104 eV per atom, from double hcp La (space group P6_3/mmc), bcc V (space group Im-3m, ferromagnetic in SCAN, unlike the real metal), solid I₂ (space group Cmce) and O₂ molecules.", "Magnetism: undecided, since a doubled cell would be over our limit of 80 atoms, and so no order that alternates from cell to cell was tried. The results here are for the lowest order that was found without doubling the cell, which is ferromagnetic, with a net moment of 1.00 μB per formula unit (μ₀M = 0.033 T). There too, the lowest states are too close to rank with confidence. The moments within atomic spheres, whose radii are about 0.4 of each atom's shortest bond and so grow with it, are V 0.71, O12 −0.09 μB.", "This is the lowest state found from four collinear starts. On the structure relaxed from parallel spins, rougher runs with fewer k-points give the states these energies in meV per V, by the share of V–V pairs that are opposed: none at 5.82 Å and all at 9.03 Å, 0.0; parallel, 0; all at 5.82 Å and all at 9.03 Å, +0.1; no moments, +707. With the full k-points, and relaxed only where that promised a gain, the best other state lies within 0.1 meV per V of it. In the list, the state at +707 is a metal.", "Band gap (SCAN): 1.63 eV, indirect, from the zone-boundary point k = (0.5, 0, −0.5) to a point near k = (0.51, 0, −0.02). At their nearest, the two edges' k-points lie 0.29 Å⁻¹ apart. Both edges belong to the majority spin. The least direct gap within one spin is 1.64 eV, at a point near k = (0.47, 0, −0.84). Here k is in the reciprocal axes of the conventional cell."]}, "run_times": {"this_calculation": ["The learned potential PET-OMat, first guess at the structure, which DFT may not use (92 atoms): 17 s on 4 vCPUs (Intel Xeon).", "VASP, SCAN single point, 6 runs (92 atoms, 4 k-points, light settings): from 35 min (spin-polarised) to 3.3 h on 16 vCPUs, summing to 7.9 h.", "VASP, SCAN single point, 2 runs (92 atoms, 16 k-points, spin-polarised): 2.9 to 3.6 h each on 32 vCPUs (Intel Xeon).", "The learned potential PET-OMat, finite-difference Hessian to precondition DFT's relaxation, 2 runs (92 atoms): 47 s each on 4 vCPUs (AMD EPYC).", "VASP, SCAN relaxation, 2 runs (92 atoms, 4 k-points, spin-polarised): 4.0 h (7 steps) and 5.8 h (8 steps) on 32 vCPUs (AMD EPYC).", "VASP, SCAN single point, out of memory (92 atoms, 16 k-points, spin-polarised): 52 min on 32 vCPUs (Intel Xeon).", "VASP, check of an input that wasn't run, unfinished: 3 s on 32 vCPUs (AMD EPYC).", "VASP, SCAN single point with band energies (92 atoms, 16 k-points, bands at 99 k-points, spin-polarised): 8.2 h on 32 vCPUs (Intel Xeon).", "Together these used 937 vCPU-hours."]}}